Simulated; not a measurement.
{"formula": "Ru2VGe", "space_group": "Fm-3m", "property": "formation and cohesive energy", "units": {"formation energy": "eV per atom", "cohesive energy": "eV per atom"}, "notes": ["These energies are for 0 K, without zero-point motion, and without spin–orbit coupling unless their method names it.", "The starting structure is a calculated one from the Materials Project, with 4 atoms in the primitive cell.", "Each ground state has the lowest of a few collinear magnetic orders, which needn't be the real crystal's.", "A method without structure_from relaxed the crystal itself. Its time sums all of its runs on this crystal, with any search of magnetic orders. A method with structure_from starts from that ground state, whose runs its time leaves out, and so does one with relaxed_again_from, which then relaxes the crystal by its own method. Runs on elements and free atoms, which many crystals share, are mostly left out too. Machines differ, so like runs' times can differ severalfold. K-points are counted before symmetry."], "calculated": {"learned potentials": [{"method": "MACE-MPA-0 (a learned potential that was trained on PBE), at its own relaxed structure and not DFT's", "program": "UPET 0.3.1; MACE 0.3.16; ASE 3.30", "values": {"formation energy": -0.354}, "vCPU_hours": 0.49, "longest_run": "The learned potentials MACE-MPA-0, PET-MAD, PET-OMat and PET-OMATPES, relaxation in each (40 atoms): 77 s on 4 vCPUs (Intel Xeon)", "time_is_shared_with": ["PET-OMATPES", "PET-OMat"]}, {"method": "PET-OMat (a learned potential that was trained on PBE), at its own relaxed structure and not DFT's", "program": "UPET 0.3.1; MACE 0.3.16; ASE 3.30", "values": {"formation energy": -0.332}, "vCPU_hours": 0.49, "longest_run": "The learned potentials MACE-MPA-0, PET-MAD, PET-OMat and PET-OMATPES, relaxation in each (40 atoms): 77 s on 4 vCPUs (Intel Xeon)", "time_is_shared_with": ["PET-OMATPES", "MACE-MPA-0"]}, {"method": "PET-OMATPES (a learned potential that was trained on r²SCAN), at its own relaxed structure and not DFT's", "program": "UPET 0.3.1; MACE 0.3.16; ASE 3.30", "values": {"formation energy": -0.424}, "vCPU_hours": 0.49, "longest_run": "The learned potentials MACE-MPA-0, PET-MAD, PET-OMat and PET-OMATPES, relaxation in each (40 atoms): 77 s on 4 vCPUs (Intel Xeon)", "time_is_shared_with": ["PET-OMat", "MACE-MPA-0"]}], "the local density approximation": [{"method": "LDA", "program": "our DFT code", "notes": ["Its PAW files were made for PBE, and in tests two programs' LDA formation energies typically differed by 0.01 eV per atom, and by 0.02 in oxides."], "values": {"formation energy": -0.352}, "magnetic_order": "antiferromagnetic", "vCPU_hours": 0.27, "longest_run": "Our DFT code, LDA relaxation (8 atoms, 2,048 k-points, spin-polarised, 4 steps): 25 s on 16 vCPUs (AMD EPYC)"}], "GGAs": [{"method": "AM05", "program": "VASP 6.6.1", "values": {"formation energy": -0.373}, "magnetic_order": "antiferromagnetic"}, {"method": "BLYP", "program": "our DFT code", "values": {"formation energy": -0.225}, "magnetic_order": "ferromagnetic", "vCPU_hours": 0.36, "longest_run": "Our DFT code, BLYP single point (8 atoms, 2,048 k-points, spin-polarised): 38 s on 16 vCPUs (Intel Xeon)"}, {"method": "PBE", "program": "VASP 6.6.1", "values": {"formation energy": -0.34}, "magnetic_order": "ferromagnetic, undecided"}, {"method": "PBE", "program": "our DFT code", "values": {"formation energy": -0.343}, "magnetic_order": "ferromagnetic, undecided", "vCPU_hours": 0.29, "longest_run": "Our DFT code, PBE relaxation (8 atoms, 2,048 k-points, spin-polarised, 4 steps): 32 s on 16 vCPUs (Intel Xeon)"}, {"method": "PBEsol", "program": "our DFT code", "values": {"formation energy": -0.37}, "magnetic_order": "antiferromagnetic", "vCPU_hours": 0.41, "longest_run": "Our DFT code, PBEsol single point (16 atoms, 256 k-points, spin-polarised, light settings): 38 s on 16 vCPUs (Intel Xeon)"}, {"method": "PBEsol", "program": "VASP 6.6.1", "values": {"formation energy": -0.366}, "magnetic_order": "antiferromagnetic, undecided"}, {"method": "revPBE", "program": "our DFT code", "values": {"formation energy": -0.341}, "magnetic_order": "ferromagnetic, undecided", "vCPU_hours": 0.26, "longest_run": "Our DFT code, revPBE relaxation (8 atoms, 2,048 k-points, spin-polarised, 4 steps): 19 s on 16 vCPUs (AMD EPYC)"}, {"method": "RPBE", "program": "our DFT code", "values": {"formation energy": -0.339}, "magnetic_order": "ferromagnetic", "vCPU_hours": 0.27, "longest_run": "Our DFT code, RPBE relaxation (4 atoms, 16×16×16 k-mesh, spin-polarised, 4 steps): 25 s on 4 vCPUs (Intel Xeon)"}], "GGAs with dispersion forces": [{"method": "BEEF-vdW", "program": "VASP 6.6.1", "values": {"formation energy": -0.35}, "magnetic_order": "ferromagnetic, undecided"}, {"method": "optB86b-vdW", "program": "VASP 6.6.1", "values": {"formation energy": -0.345}, "magnetic_order": "ferromagnetic, undecided"}, {"method": "optB88-vdW", "program": "VASP 6.6.1", "values": {"formation energy": -0.311}, "magnetic_order": "ferromagnetic, undecided"}, {"method": "PBE+D3", "program": "our DFT code", "values": {"formation energy": -0.388}, "magnetic_order": "antiferromagnetic, undecided", "vCPU_hours": 0.23, "longest_run": "Our DFT code, PBE+D3 single point (8 atoms, 2,048 k-points, spin-polarised): 19 s on 4 vCPUs (AMD EPYC)"}, {"method": "rev-vdW-DF2", "program": "VASP 6.6.1", "values": {"formation energy": -0.331}, "magnetic_order": "ferromagnetic, undecided"}, {"method": "revPBE+D3", "program": "our DFT code", "values": {"formation energy": -0.427}, "magnetic_order": "antiferromagnetic, undecided", "vCPU_hours": 0.39, "longest_run": "Our DFT code, revPBE+D3 single point (16 atoms, 256 k-points, spin-polarised, light settings): 27 s on 16 vCPUs (Intel Xeon)"}, {"method": "rVV10", "program": "VASP 6.6.1", "values": {"formation energy": -0.287}, "magnetic_order": "ferromagnetic, undecided"}, {"method": "vdW-DF-cx", "program": "VASP 6.6.1", "values": {"formation energy": -0.363}, "magnetic_order": "antiferromagnetic, undecided"}, {"method": "vdW-DF2", "program": "VASP 6.6.1", "values": {"formation energy": -0.185}, "magnetic_order": "ferromagnetic"}, {"method": "vdW-DF3-opt2", "program": "VASP 6.6.1", "values": {"formation energy": -0.331}, "magnetic_order": "antiferromagnetic, undecided"}, {"method": "BEEF-vdW, with its ensemble's spread", "program": "VASP 6.6.1", "relaxed_again_from": "r²SCAN", "magnetic_order_of_its_ground_state": "ferromagnetic, undecided", "uncertainty_of_the_calculation": {"formation energy": 0.1}, "values": {"formation energy": -0.35}}], "meta-GGAs": [{"method": "LAK", "program": "VASP 6.6.1", "values": {"formation energy": -0.447}, "magnetic_order": "antiferromagnetic", "notes_on_the_results": {"notes": ["Its formation energy is from hcp Ru (space group P6_3/mmc), bcc V (space group Im-3m, antiferromagnetic in LAK, unlike the real metal) and Ge (space group Fd-3m)."]}}, {"method": "revTPSS", "program": "VASP 6.6.1", "notes": ["In our tests this functional took one or more elements, which it isn't run on, to energies that seem too low by over 0.1 eV per atom. A compound could do the same."], "values": {"formation energy": -0.435}, "magnetic_order": "ferromagnetic, undecided"}, {"method": "r²SCAN", "program": "our DFT code", "values": {"formation energy": -0.42, "cohesive energy": 5.71}, "magnetic_order": "ferromagnetic, undecided", "vCPU_hours": 0.3, "longest_run": "Our DFT code, r²SCAN single point (16 atoms, 216 k-points, spin-polarised, light settings): 21 s on 4 vCPUs (AMD EPYC)"}, {"method": "r²SCAN", "program": "VASP 6.6.1", "values": {"formation energy": -0.423, "cohesive energy": 5.7}, "magnetic_order": "ferromagnetic, undecided"}, {"method": "r²SCAN+D3", "program": "our DFT code", "values": {"formation energy": -0.442}, "magnetic_order": "ferromagnetic, undecided", "vCPU_hours": 0.33, "longest_run": "Our DFT code, r²SCAN+D3 single point (16 atoms, 216 k-points, spin-polarised, light settings): 32 s on 4 vCPUs (Intel Xeon)"}, {"method": "r²SCAN+D4", "program": "our DFT code", "values": {"formation energy": -0.435}, "magnetic_order": "ferromagnetic, undecided", "vCPU_hours": 0.41, "longest_run": "Our DFT code, r²SCAN+D4 single point (8 atoms, 2,048 k-points, spin-polarised): 36 s on 16 vCPUs (Intel Xeon)"}, {"method": "r²SCAN+rVV10", "program": "our DFT code", "values": {"formation energy": -0.433, "cohesive energy": 6.03}, "magnetic_order": "ferromagnetic", "vCPU_hours": 0.43, "longest_run": "Our DFT code, r²SCAN+rVV10 relaxation (8 atoms, 2,048 k-points, spin-polarised, 4 steps): 21 s on 16 vCPUs (AMD EPYC)"}, {"method": "SCAN", "program": "VASP 6.6.1", "values": {"formation energy": -0.496}, "magnetic_order": "antiferromagnetic, undecided", "notes_on_the_results": {"notes": ["Its formation energy is from hcp Ru (space group P6_3/mmc), bcc V (space group Im-3m, ferromagnetic in SCAN, unlike the real metal) and Ge (space group Fd-3m)."]}}], "hybrid functionals": [{"method": "HSE06", "program": "our DFT code", "values": {"formation energy": -0.697}, "magnetic_order": "antiferromagnetic", "vCPU_hours": 6.5, "longest_run": "Our DFT code, HSE06 relaxation (8 atoms, 216 k-points, spin-polarised, 4 steps): 11 min on 16 vCPUs (Intel Xeon)", "notes_on_the_results": {"notes": ["Its formation energy is from hcp Ru (space group P6_3/mmc), bcc V (space group Im-3m, ferromagnetic in the lowest state that our search found in HSE06, unlike the real metal; the moments lower it by about 35 meV per atom) and Ge (space group Fd-3m)."]}}, {"method": "HSE06+D3", "program": "our DFT code", "values": {"formation energy": -0.751}, "magnetic_order": "antiferromagnetic", "vCPU_hours": 4.8, "longest_run": "Our DFT code, HSE06+D3 relaxation (8 atoms, 216 k-points, spin-polarised, 6 steps): 7.3 min on 16 vCPUs (Intel Xeon)", "notes_on_the_results": {"notes": ["Its formation energy is from hcp Ru (space group P6_3/mmc), bcc V (space group Im-3m, ferromagnetic in the lowest state that our search found in HSE06+D3, unlike the real metal; the moments lower it by about 35 meV per atom) and Ge (space group Fd-3m)."]}}, {"method": "HSEsol", "program": "our DFT code", "values": {"formation energy": -0.694}, "magnetic_order": "antiferromagnetic", "vCPU_hours": 7.4, "longest_run": "Our DFT code, HSEsol relaxation (8 atoms, 216 k-points, spin-polarised, 6 steps): 14 min on 16 vCPUs (Intel Xeon)", "notes_on_the_results": {"notes": ["Its formation energy is from hcp Ru (space group P6_3/mmc), bcc V (space group Im-3m, ferromagnetic in the lowest state that our search found in HSEsol, unlike the real metal) and Ge (space group Fd-3m)."]}}, {"method": "r²SCAN0", "program": "our DFT code", "values": {"formation energy": -0.822}, "magnetic_order": "antiferromagnetic", "vCPU_hours": 5.7, "longest_run": "Our DFT code, r²SCAN0 relaxation (8 atoms, 216 k-points, spin-polarised, 5 steps): 5.5 min on 16 vCPUs (Intel Xeon)", "notes_on_the_results": {"notes": ["Its formation energy is from hcp Ru (space group P6_3/mmc), bcc V (space group Im-3m, ferromagnetic in the lowest state that our search found in r²SCAN0, unlike the real metal) and Ge (space group Fd-3m)."]}}], "the RPA": [{"method": "RPA", "program": "VASP 6.6.1", "structure_from": "r²SCAN", "magnetic_order_of_its_ground_state": "ferromagnetic, undecided", "uncertainty_of_the_calculation": {"formation energy": 0.04}, "notes": ["In our two tests on magnetic alloys the RPA was no surer than r²SCAN.", "The RPA's orbitals, r²SCAN's and not PBEsol's, were chosen here partly because they matched measured energies and volumes slightly better, in tests that may have included this crystal."], "values": {"formation energy": -0.42}}]}, "without_a_value": [{"methods": ["PBE+U in our DFT code"], "why": "Our set-up doesn't run it: PBE+U's Hubbard U and elements' energies were fitted to oxides, and don't hold in an alloy."}, {"methods": ["MS2 in VASP"], "why": "It gave no result. The electrons settled in another state when the bands were calculated."}, {"methods": ["r²SCAN-L in VASP"], "why": "It gave no result. The electrons did not reach self-consistency."}, {"methods": ["AFQMC on cohesion, on r²SCAN in our DFT code"], "why": "Our set-up doesn't run it: As it's set up here, AFQMC walks closed shells at one k-point, so it takes only an insulator without moments, and this crystal isn't one."}, {"methods": ["diffusion Monte Carlo on cohesion, on r²SCAN in our DFT code"], "why": "Our set-up doesn't run it: As it's set up here, diffusion Monte Carlo takes only an insulator without moments, and this crystal isn't one."}]}